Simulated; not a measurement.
{"formula": "Hg4TeSe2S", "space_group": "I-42m", "property": "core-level shift in X-ray photoemission", "of": {"line": "Se 3d", "reference": "2H-NbSe₂, in space group 194"}, "method": {"name": "r²SCAN without spin–orbit coupling, with a core electron taken out of one atom in a supercell of 64 atoms, and the valence electrons relaxed (ΔSCF). Our own script subtracts the reference crystal's result", "program": "VASP 6.6.1", "known_error": "In our tests on 43 lines of metals it missed the measured shifts by 0.3 eV on average, and Pd's and Pt's in intermetallics were about 0.6 too high."}, "notes": ["A positive shift is a higher binding energy than the reference's. The initial-state part is from the level's depth in the ground state, and the screening part is positive where the hole is screened less well than in the reference. Satellites, vibrations and surfaces are left out.", "The level's depth is from the crystal's own cell, and the screening part from two runs of the supercell with the same settings, with the hole and without. There the hole's atom is a species of its own, and the others may have softer PAW files.", "The reference was calculated at its measured structure."], "caution": "Some of these results are doubtful; see the notes after them.", "values": {"binding_energy_from_the_fermi_level_eV": 53.37, "binding_energy_shift_eV": 0.27, "initial_state_part_eV": 0.31, "screening_part_eV": -0.04, "counted_from": "the Fermi level", "reference_counted_from": "the Fermi level"}, "structure": {"cell": {"a": 6.181, "c": 12.323}, "sites": [["Hg", "8i", 0.2331, 0.2331, 0.374], ["Te", "2a", 0, 0, 0], ["Se", "4d", 0, 0.5, 0.25], ["S", "2b", 0, 0, 0.5]], "relaxed_in": "r²SCAN+rVV10", "starting_structure": "a calculated one from the Alexandria database"}, "ground_state": {"method": "r²SCAN+rVV10", "program": "our DFT code", "energy_above_hull_meV_per_atom": 30, "magnetic_order": "none"}, "notes_on_the_results": {"notes": ["The crystal has too few states at the Fermi level to take the hole's electron, so the supercell is left charged, with no correction for that. The energies may be too low by 0.1 to 0.3 eV.", "The remaining notes are on the crystal's structure and ground state.", "The ground state's bands, in r²SCAN+rVV10, touch or overlap only slightly, and that functional can close a real gap."]}, "run_times": {"this_property": ["VASP, r²SCAN ground state with its core levels, 2 runs: 56 s (6 atoms, 784 k-points) and 95 s (8 atoms, 392 k-points) on 16 vCPUs (AMD EPYC).", "VASP, r²SCAN ΔSCF core-level binding energy from a ground state and a core-hole run, 3 runs: from 8.7 min (64 atoms, 16 k-points) to 11 min (54 atoms, 3×3×3 k-mesh) on 16 vCPUs (AMD EPYC), summing to 31 min.", "Together these used 8.9 vCPU-hours.", "Its runs, timed or not, include those on its reference."]}}